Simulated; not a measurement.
{"material": "amorphous Hf₅₁La₃₇Ti₁₂ oxide", "nominal_atomic_percent": {"Hf": 18.12, "La": 13.14, "O": 64.48, "Ti": 4.26}, "how_its_cells_were_made": "The learned potential PET-MAD-S 1.6 cooled 6 melts of about 101 atoms (starting temperature 4300 to 4500 K) at 96 to 290 K/ps, with its pressure corrected to DFT's, to 45% of their starting temperature, and then to 300 K in a few ps. VASP, in r²SCAN+rVV10 without spin, then relaxed each glass's atoms and volume at 0 K. Springs kept the hot anions from pairing. So fast a quench leaves more disorder than a real glass has, and the composition may really crystallise or unmix.", "cell": "Number 6 of 6. One cell's values scatter about the glass's.", "atoms_in_the_cell": {"Hf": 18, "La": 14, "O": 65, "Ti": 4}, "structure": {"method": "A learned potential's quench, last relaxed in r²SCAN+rVV10 by our DFT code.", "cubic_cell_side_angstrom": 11.273, "positions_angstrom": {"Hf": [[2.93, 6.79, 7.96], [0.3, 8.39, 5.93], [3.05, 0.2, 10.02], [8.31, 4.76, 6.3], [10.56, 10.85, 4.46], [0.71, 10.51, 1.5], [1.26, 7.64, 2.48], [3.81, 7.66, 10.93], [8.53, 7.91, 7.3], [5.64, 9.16, 8.07], [8.31, 0.24, 1.67], [2.67, 10.8, 4.12], [9.63, 6.11, 0.34], [7.66, 8.6, 11.19], [2.66, 10.11, 7.1], [2.08, 2.23, 2.07], [8.33, 1.92, 4.87], [8.37, 3.64, 2.11]], "La": [[0.24, 8.59, 9.67], [0.12, 1.36, 7.42], [4.95, 2.46, 3.66], [9.19, 7.54, 3.53], [5.78, 1.78, 7.54], [5.75, 2.48, 0.05], [10.5, 2.23, 11.0], [6.01, 6.11, 1.93], [2.24, 4.85, 11.21], [4.72, 10.32, 1.52], [6.76, 9.99, 4.44], [6.3, 5.6, 9.34], [1.39, 4.81, 5.06], [4.14, 7.64, 4.56]], "O": [[9.55, 8.04, 10.88], [3.53, 1.94, 8.9], [0.89, 0.47, 3.31], [10.08, 1.25, 5.56], [8.6, 5.96, 8.12], [4.69, 5.7, 11.18], [8.07, 1.98, 0.59], [6.34, 5.27, 6.88], [2.43, 3.23, 3.72], [10.28, 0.16, 0.98], [8.69, 11.08, 3.77], [8.5, 6.68, 5.6], [8.27, 3.91, 4.36], [6.28, 7.81, 3.49], [6.5, 1.11, 5.07], [10.26, 4.36, 6.79], [0.77, 3.37, 1.12], [1.52, 10.94, 8.66], [4.08, 8.52, 6.85], [3.24, 9.59, 10.79], [9.12, 1.98, 2.9], [1.76, 0.64, 0.4], [10.86, 5.76, 9.94], [5.17, 5.07, 4.14], [2.68, 6.94, 1.16], [9.61, 1.09, 9.01], [4.75, 0.51, 11.0], [6.37, 0.54, 2.25], [2.17, 7.0, 9.83], [7.99, 9.36, 1.79], [3.52, 0.84, 2.78], [9.46, 9.6, 8.34], [6.4, 3.69, 2.04], [5.62, 8.33, 0.45], [0.08, 6.99, 4.57], [3.17, 0.3, 5.87], [10.97, 6.57, 1.78], [2.4, 9.5, 2.44], [2.4, 6.46, 3.65], [6.9, 10.99, 8.1], [8.45, 5.73, 2.24], [9.69, 9.14, 5.5], [7.21, 8.28, 9.05], [1.18, 5.68, 7.49], [4.53, 9.97, 3.99], [2.17, 9.0, 5.12], [11.08, 9.31, 3.13], [7.91, 10.63, 10.77], [3.53, 3.12, 1.07], [10.56, 7.42, 7.48], [3.43, 5.88, 6.15], [4.21, 10.61, 8.39], [7.87, 2.79, 6.68], [1.04, 3.07, 9.39], [1.6, 8.37, 7.59], [0.56, 10.56, 6.07], [6.26, 3.29, 9.28], [9.4, 4.12, 0.42], [0.69, 8.83, 0.58], [6.8, 8.75, 6.49], [1.71, 2.96, 6.71], [4.59, 3.07, 5.98], [7.57, 6.46, 11.24], [3.45, 4.85, 8.72], [4.66, 7.48, 9.01]], "Ti": [[8.48, 10.94, 9.04], [2.48, 3.33, 8.3], [4.91, 4.81, 5.87], [10.72, 5.62, 8.09]]}}, "density": {"method": "The volume that VASP's r²SCAN+rVV10 gave after the learned potential's quench.", "known_error": "It was 4% from the measured density (root mean square) in 45 oxide glasses and dense films.", "g_per_cm3": 7.41}, "thermal_conductivity": {"method": "Calculated by the harmonic theory of Allen and Feldman, in r²SCAN+rVV10 without spin, by our plane-wave PAW DFT code. That relaxed the cell's atoms again at its volume, to 0.003 eV/Å, and found its force constants by perturbation theory, at 500 eV and Γ. They were interpolated to 4×4×4 wavevectors, with the long-ranged forces of the Born charges. A mode's diffusivity sums its couplings to the others by the heat flux, and we gave that sum's delta function a Gaussian's standard deviation of 0.97 meV, which is four spacings of the lower half of the modes. The modes have Bose–Einstein statistics, and the structure is frozen at every temperature. Anharmonicity, the long free paths of sound waves, any electrons' heat and a film's interfaces are left out.", "known_error": "It usually reads low, and it failed its check on films. For about 55 bulk oxide glasses at room temperature, it gave a median 0.8 of the measured value, and 0.65 to 1.1 for eight in ten. About a quarter of those were measured as diffusivities, which we multiplied by our own heat capacities. For 19 oxide and nitride films the median was 0.8 too, but that range was 0.5 to 1.6, and it predicted the changes between one laboratory's films no better than assuming none. In–Zn and In–Ga–Zn oxides read 0.45 to 0.75, and no oxide of Hf or Zr could be checked. Other temperatures are nearly unchecked, and the cold values can be much lower still, as Si₃N₄'s was at 100 K.", "at_300_k_w_per_m_k": 0.764, "along_x_y_and_z_at_300_k_w_per_m_k": [0.768, 0.755, 0.771], "by_temperature_w_per_m_k": {"100 K": 0.405, "150 K": 0.545, "200 K": 0.645, "250 K": 0.715, "300 K": 0.764, "400 K": 0.825, "500 K": 0.858, "600 K": 0.877}}, "dielectric_response": {"method": "Perturbation theory in r²SCAN+rVV10 by our DFT code, on a shifted 2×2×2 mesh, with the ions' part from the harmonic modes at Γ. One soft mode can dominate that part in a cell.", "known_error": "These weren't themselves checked against measurements. In 356 oxide cells both constants were a median 2% above those of a method in VASP, whose static constant erred by about 25% against measured oxides. That one was 1.6 to 1.8 times too high for five of nine films with much La or Zr, and only 0.4 to 0.6 of the four highest measured constants, those of Nb₂O₅, SrTa₂O₆, LaLuO₃ and a bismuth borate.", "electronic_dielectric_constant": 4.25, "static_dielectric_constant": 23.3, "mean_born_charges_e": {"Hf": 4.85, "La": 4.27, "O": -2.51, "Ti": 4.0}}, "notes_on_the_results": {"remarks": ["1 of the 6 melts showed Bragg peaks at first, and ended amorphous only when cooled again, faster."]}, "run_times": ["r²SCAN+rVV10 relaxation, perturbation theory with a field and Allen–Feldman sums in our DFT code (101 atoms): 1,128 s on 16 vCPUs (AMD EPYC)."]}